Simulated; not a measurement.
{"formula": "Ti4Fe8GeSi3", "space_group": "R-3m", "property": "refractive index and optical absorption", "method": {"name": "r²SCAN by independent particles, moved to HSE06's gap, without excitons, local fields, phonons or spin–orbit coupling", "program": "dft"}, "notes": ["The onsets share the error of HSE06's gap. In our tests on eight compounds of Cr, Fe, Co or Ni without moments, HSE06's gap was always wider than the measured one, by 0.5 to 2.3 eV, about as much as it lay above plain r²SCAN's.", "The remaining notes are on the crystal's structure and ground state.", "r²SCAN puts the magnetic metals Cr, Fe and Co too low in energy beside many of their compounds, so one that has been made can seem unstable, most of all where that element is among its competing phases.", "In an intermetallic compound, boride, carbide or silicide of a transition metal, the gap in r²SCAN can be too wide as well as too narrow."], "caution": "Some of these results are doubtful; see the notes after them.", "values": {"refractive_index_at_long_wavelengths": 4.3, "electronic_permittivity": 18.5, "refractive_index_at_589_nm": 5.26, "refractive_index_at_589_nm_by_polarisation": {"across c": 5.27, "along c": 5.26}, "birefringence_at_long_wavelengths": 0.001, "birefringence_at_589_nm": 0.014, "abbe_number": null, "onset_of_direct_absorption_at_1_per_μm_eV": 1.99, "onset_above_band_gap_eV": 0.1, "onset_of_direct_absorption_at_10_per_μm_eV": 2.35, "direct_absorption_at_589_nm_per_μm": 6.0, "efficiency_of_an_ideal_solar_cell_0.5_μm_thick_by_direct_absorption_percent": 21.5}, "structure": {"cell": {"a": 4.007, "c": 39.273}, "sites": [["Ti", "6c", 0, 0, 0.1253], ["Ti", "6c", 0, 0, 0.3756], ["Fe", "6c", 0, 0, 0.0636], ["Fe", "6c", 0, 0, 0.1874], ["Fe", "6c", 0, 0, 0.3116], ["Fe", "6c", 0, 0, 0.4378], ["Ge", "3a", 0, 0, 0], ["Si", "3b", 0, 0, 0.5], ["Si", "6c", 0, 0, 0.2495]], "relaxed_in": "r²SCAN", "starting_structure": "a guess, made by putting other elements into another crystal's structure, and relaxing or resizing it with learned potentials"}, "ground_state": {"method": "r²SCAN", "program": "dft", "energy_above_hull_meV_per_atom": 25, "magnetic_order": "none"}, "notes_on_the_results": {"notes": ["The shift to HSE06's gap, of 1.24 eV, is probably set by d or f levels. It would then be false for the other transitions, and this spectrum far from the real one.", "Every transition is moved up by 1.24 eV, which makes the least direct gap 1.99 eV, as in HSE06. The band gap in HSE06 is 1.90 eV, and without phonons nothing is absorbed between the two. The calculated cell is nearly 4 copies of a smaller one, whose bands it folds together, so the least direct gap here may be an indirect gap of that smaller cell.", "The transition across r²SCAN's least direct gap, at Γ in this cell's folded zone, is allowed: its Kane energy 2|p|²/m is 1.03 eV, as a mean over polarisations. Several states lie at each end, and the Kane energy is summed over those at one end.", "Up to 9 eV, the mean ε₂, smoothed by 0.1 eV, has peaks of 35 at 3.9 eV and 8.3 at 7.4 eV.", "Light of 589 nm lies above the direct gap, so the index there is the real part of a complex one, which we haven't tested and which can change fast with the wavelength. The mean index rises by 0.5949 from 656 to 486 nm, for an Abbe number of 7.2, which doesn't count, since the crystal absorbs at or near those wavelengths.", "Sunlight (AM1.5G) offers 17.1 mA/cm² above the band gap of 1.90 eV, of which a film 500 nm thick on a mirror, with no reflection at its front, absorbs 14.6 by direct transitions. With only the radiative loss of a perfect absorber with that gap, a film's efficiency would be 21.5%. That is as uncertain as the absorption near the edge.", "The shift exceeds the gap that it corrects, so the strength of the absorption near the edge is uncertain."], "on_the_method": {"known_error": "In our test on pyrite, in which so large a shift was set by d levels, this method put the edge of absorption over 1 eV too high."}}, "run_times": {"this_property": ["HSE06 single point with band energies (16 atoms, 100 k-points, bands at 4 k-points): 27 s on 16 vCPUs (AMD EPYC).", "r²SCAN single point with independent-particle optics (16 atoms, 196 k-points, 204 bands, k·p interpolation between the k-points): 2.6 min on 4 vCPUs (AMD EPYC).", "r²SCAN single point with independent-particle optics (16 atoms, 196 k-points, 1 k-point for the optics, 81 empty bands): 44 s on 4 vCPUs (AMD EPYC).", "Together these used 20 vCPU-minutes."]}}